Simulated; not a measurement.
{"formula": "Ba2GdFeO6", "space_group": "Fm-3m", "property": "band gap", "method": {"name": "HSE06, without phonons or spin–orbit coupling", "program": "dft", "known_error": "In our tests on 44 magnetic insulators of 3d metals, HSE06 missed the measured gap, mostly an edge of absorption, by 0.7 eV on average, and was usually too wide."}, "notes": ["Whether the gap is direct is judged in the zone of the magnetic cell, which is twice as large as the crystal's primitive cell and folds its bands.", "HSE06 with spin–orbit coupling isn't set up here for magnets.", "The remaining notes are on the crystal's structure and ground state.", "r²SCAN+U can choose the wrong magnetic order, or give one to a crystal that really has none."], "values": {"band_gap_eV": 1.87, "gap_type": "direct", "least_direct_gap_eV": 1.87, "band_gap_with_spin_orbit_eV": null, "sizes_of_the_largest_moments_within_atomic_spheres_μB": {"Gd": 6.83, "Fe": 2.78}}, "structure": {"cell": {"a": 8.251}, "sites": [["Ba", "8c", 0.25, 0.25, 0.25], ["Gd", "4a", 0, 0, 0], ["Fe", "4b", 0.5, 0.5, 0.5], ["O", "24e", 0.272, 0, 0]], "relaxed_in": "r²SCAN+U (U = 2.5 eV on Fe)", "starting_structure": "a calculated one from the Alexandria database"}, "ground_state": {"method": "r²SCAN+U", "program": "dft", "energy_above_hull_meV_per_atom": 14, "band_gap_eV": 0.85, "magnetic_order": "antiferromagnetic"}, "run_times": {"this_property": ["HSE06 single point with band energies (20 atoms, 32 k-points, bands at 4 k-points, spin-polarised): 68 s on 16 vCPUs (Intel Xeon)."]}}